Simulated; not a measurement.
{"formula": "La3As2Te", "space_group": "P-3m1", "property": "electric field gradients and quadrupole couplings", "method": {"name": "r²SCAN+rVV10", "program": "dft", "known_error": "In our tests on 74 crystals, 83 quadrupole couplings of various elements lay typically 10% from the measured ones, and within 25% four times in five, though small ones can be far off."}, "notes": ["The gradients are for atoms at rest. Vzz is the tensor's principal value of largest size. A coupling is the size of eQVzz/h, for the isotope's tabulated quadrupole moment Q (Stone, IAEA, INDC(NDS)-0833, 2021). A site's number counts its element's sites in the structure's order.", "Spin–orbit coupling is left out, which can move the gradients at and beside Te. In our tests it moved some heavy elements' by next to nothing, and Bi's in Bi₂Se₃ by over half."], "caution": "Some of these results are doubtful; see the notes after them.", "values": {"sites": {"La1": {"Vzz_1e21_V_per_m2": -0.11, "asymmetry": 0.0, "isotope": "139La", "quadrupole_coupling_size_MHz": 0.546, "highest_NQR_line_MHz": 0.117}, "La2": {"Vzz_1e21_V_per_m2": 0.96, "asymmetry": 0.0, "isotope": "139La", "quadrupole_coupling_size_MHz": 4.79, "highest_NQR_line_MHz": 1.03}, "As": {"Vzz_1e21_V_per_m2": 1.24, "asymmetry": 0.0, "Vzz_axis": "along c", "isotope": "75As", "quadrupole_coupling_size_MHz": 9.34, "highest_NQR_line_MHz": 4.67}, "Te": {"Vzz_1e21_V_per_m2": 0.35, "asymmetry": 0.0}}}, "structure": {"cell": {"a": 4.409, "c": 10.979}, "sites": [["La", "1a", 0, 0, 0], ["La", "2d", "1/3", "2/3", 0.3095], ["As", "2d", "1/3", "2/3", 0.8377], ["Te", "1b", 0, 0, 0.5]], "relaxed_in": "r²SCAN+rVV10", "starting_structure": "a calculated one from the Open Quantum Materials Database"}, "ground_state": {"method": "r²SCAN+rVV10", "program": "dft", "energy_above_hull_meV_per_atom": 0, "magnetic_order": "none"}, "notes_on_the_results": {"notes": ["By Löwdin's projections, As's p orbital along the axis of Vzz holds 1.32 electrons, and the two across it 1.32 each on average. These counts move charge from anions to cations, so they compare only between sites with like neighbours, and to about 0.03 electron. In our tests an imbalance of under 0.2 electron followed the gradient poorly.", "At La1, La2 and Te, a coarser mesh of k-points may change the gradient by up to a quarter, or by 0.04 × 10²¹ V/m² where it is small."]}, "run_times": {"this_property": ["r²SCAN+rVV10 single point with electric field gradients, 2 runs (6 atoms): 8 s (1,125 k-points) and 15 s (2,888 k-points) on 16 vCPUs (AMD EPYC).", "r²SCAN+rVV10 single point (6 atoms, 605 k-points): 24 s on 4 vCPUs (AMD EPYC).", "Together these used 7.7 vCPU-minutes."]}}